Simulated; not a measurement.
{"formula": "Ba5SrMg6", "space_group": "Immm", "property": "orbital make-up of the electronic states", "method": {"name": "r²SCAN, with Löwdin's projections of the states", "program": "our DFT code", "known_error": "In our tests on 61 crystals, our DFT code and VASP agreed within 0.05 eV on a centre and 1 point on a share nine times in ten, but another choice of orbitals often changes a share by 10 to 60% of itself, and typically moves a centre by 0.1 eV, or by 0.3 for an early metal's d and 0.7 for a metal's p."}, "notes": ["Our DFT code projects the states on free atoms' orbitals, made orthogonal by Löwdin's method, and our own script averages over energy, so counts and shares are approximate.", "A shell's centre is the mean energy of the middle 80% of its filled states, over all its element's atoms, and its marks are the means around their 10% and 90% points. Its count includes its share of the bonds, so a formally empty shell has one too.", "Energies are from the Fermi level, and states are counted down to −17 eV. A shell may have gaps between its marks, so its centre is a mean and needn't be a level. Weight in a distant band can pull a mark far out, and the centre too.", "Densities of states are of both spins, and are converged to about 5%, except beside narrow peaks and in dips. Those at the Fermi level are averaged over about 0.1 eV, so beside a steep edge they take in its tail.", "The rest of the states lies in shells that aren't named, such as most elements' outer s, or in no orbital, as between the atoms. Most metals' empty p shells aren't projected on, so their neighbours' counts and shares take in part of that weight.", "The empty d shells of Ba and Sr are projected on for the shares, and not for the counts.", "The d shells of Ba and Sr are wide enough to take in part of the neighbours' states, so their weight at the Fermi level can be too high.", "These states are calculated without spin–orbit coupling, which would split Ba 5p."], "values": {"filled_shells": {"Ba 5p": {"electrons_per_atom": 6.0, "centre_eV": -14.22, "lower_mark_eV": -14.4, "upper_mark_eV": -14.1}}, "states_at_the_fermi_level_per_eV_per_atom": 0.8, "mean_states_per_eV_per_atom_in_ranges_from_the_fermi_level": {"−1.5 to 0 eV": 0.66, "−0.3 to 0 eV": 0.93, "0 to 0.3 eV": 0.82, "0 to 1.5 eV": 0.75}, "shares_at_the_fermi_level_percent": {"Ba 5d": 56, "Sr 4d": 10, "the rest": 34}, "states_at_the_fermi_level_per_eV_per_atom_of_its_element": {"Ba 5d": 1.08, "Sr 4d": 0.95}}, "structure": {"cell": {"a": 6.157, "b": 8.662, "c": 18.491}, "sites": [["Ba", "2a", 0, 0, 0], ["Ba", "4i", 0, 0, 0.3296], ["Ba", "4j", 0.5, 0, 0.1648], ["Sr", "2d", 0.5, 0, 0.5], ["Mg", "4h", 0, 0.2337, 0.5], ["Mg", "8l", 0, 0.258, 0.1633]], "relaxed_in": "r²SCAN", "starting_structure": "a calculated one from the Alexandria database"}, "ground_state": {"method": "r²SCAN", "program": "our DFT code", "energy_above_hull_meV_per_atom": 31, "magnetic_order": "none"}, "notes_on_the_results": {"notes": ["Within 1.5 eV of the Fermi level the density of states, per eV and atom and averaged over about 0.1 eV, is highest (1.23) at −0.45 eV. It stays above half of that from −0.78 to +0.93 eV. Within 1.5 eV of the Fermi level it is lowest (0.20) at the lower end of that range."]}, "run_times": {"this_property": ["Our DFT code, r²SCAN single point with density of states, 2 runs (12 atoms, 6×6×6 k-mesh, 11×11×11 k-mesh for the density of states): 68 to 71 s each on 16 vCPUs (AMD EPYC).", "Of these, the runs added for the analysis of the shells (methods run: r²SCAN) used 19 vCPU-minutes.", "Of these, the runs added for the analysis of the Fermi level (methods run: r²SCAN) used 18 vCPU-minutes.", "A calculation may also rest on runs that weren't added for it."]}}